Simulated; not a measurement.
{"formula": "K2BeMnCl6", "space_group": "R32", "property": "magnetic ground state among collinear orders", "method": {"name": "r²SCAN+U+rVV10 (U = 1.7 eV on Mn)", "program": "dft", "known_error": "On oxides and halides with a U in our tests, it told rightly whether a magnet has a net moment or is an antiferromagnet in 158 of 184, missed measured ordered moments by 0.3 μB on average, and gave an order to 10 of 11 that really have none. Its competing phases and elements may have used any of our builds. Put on one zero, their energies agreed within 0.13 meV per atom in nine of ten, but about one magnetic run in fifty ended in another state."}, "notes": ["The moments are spins alone, and a site's is that within a sphere whose radius is about 0.4 of its atom's shortest bond.", "A label such as Cl2 counts that element's sites, in the structure's order.", "In our tests on five chlorides and bromides, the gap in r²SCAN with a U was up to 1.5 eV too narrow."], "caution": "Some of these results are doubtful; see the notes after them.", "structure": {"cell": {"a": 7.153, "c": 20.747}, "sites": [["K", "6c", 0, 0, 0.2545], ["Be", "3a", 0, 0, 0], ["Mn", "3b", 0, 0, 0.5], ["Cl", "9d", 0.2698, 0, 0], ["Cl", "9e", 0.6797, 0, 0.5]], "relaxed_in": "r²SCAN+U+rVV10 (U = 1.7 eV on Mn)", "starting_structure": "a calculated one from the Alexandria database"}, "values": {"magnetic_order": "ferromagnetic", "kind_of_order_is_decided_in_this_method": false, "net_moment_μB_per_formula_unit": 5.0, "magnetisation_T": 0.19, "site_moments_μB": {"Mn": 4.27, "Cl2": 0.03}, "list_of_orders": [{"order": "parallel spins", "energy_meV_per_magnetic_atom": 0}, {"order": "spins opposed in none of the Mn–Mn pairs at 7.15 Å and all at 8.06 Å", "energy_meV_per_magnetic_atom": 0.0}, {"order": "spins opposed in 2/3 of the Mn–Mn pairs at 7.15 Å and 2/3 at 8.06 Å", "energy_meV_per_magnetic_atom": 0.1}, {"order": "spins opposed in 2/3 of the Mn–Mn pairs at 7.15 Å and 1/3 at 8.06 Å", "energy_meV_per_magnetic_atom": 0.1}]}, "ground_state": {"method": "r²SCAN+U+rVV10", "program": "dft", "energy_above_hull_meV_per_atom": 142}, "notes_on_the_results": {"notes": ["By their coarse meshes of k-points, the list's energies can be several meV off.", "The magnetic order is undecided, since the lowest states are too close to rank with confidence. One of them has opposed spins and no net moment, and the values are for another. The spins lie 7.2 Å or more apart and hardly couple, so they would be paramagnetic at all but the lowest temperatures.", "This is the lowest state found from eight collinear starts. The list's distances and energies, per Mn, are from rougher runs with fewer k-points, on the structure relaxed from parallel spins. With the full k-points, and relaxed only where that promised a gain, the best other state lies within 0.1 meV per Mn of it. The gap depends on the order: in r²SCAN+U+rVV10 and on the same k-points, another state, with opposed spins and no net moment, has a gap that is 0.09 eV wider. In the rougher runs, an opposed order at +0.1 meV per Mn has a gap in r²SCAN+U+rVV10 that is 0.15 eV wider than parallel spins'."]}}